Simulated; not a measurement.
{"formula": "Ba3V2O8", "space_group": "R-3m", "property": "the electronic and static permittivities, Born charges and optical vibrations at Γ", "method": {"name": "a repeat of the dielectric response, starting from the crystal as relaxed in r²SCAN", "program": "VASP 6.6.1", "run_in": "r²SCAN", "the_first_calculation_was_run_in": "r²SCAN", "as_run": ["VASP calculated the response to a field from finite fields, and the vibrations at Γ from displacements in r²SCAN, for the crystal as our DFT code relaxed it."], "by_quantity": ["birefringence: r²SCAN, of the electrons alone, at long wavelengths; in size", "refractive index: r²SCAN, of the electrons alone, at long wavelengths"], "the_first_calculation_in_general": "Perturbation theory gives the electronic permittivity and, except in most magnets, the Born charges. Where it can't take the ground state's functional, another stands in. Harmonic vibrations give the ions' part. Against measurements, r²SCAN's electronic permittivity was typically 5% off (HSE06's 2%), at worst 31% high or 66% low, and the top frequency 3%. Across 120 crystals, r²SCAN's static permittivity was typically 4% off below 20, and 21% above. Our DFT code gives the electrons' response and force constants. A repeat uses VASP. Our own scripts take slopes where runs give only forces or Berry phases, impose symmetry and sum rules, find the modes, and apply Gonze and Lee's formulas.", "caveats": ["VASP's response to a field is on a fixed k-mesh, and unlike our DFT code's has no test of its own error."]}, "notes": ["VASP calculated the response to a field from finite fields, and the vibrations at Γ from displacements in r²SCAN, for the crystal as our DFT code relaxed it.", "VASP's response to a field is on a fixed k-mesh, and unlike our DFT code's has no test of its own error. We set its finite fields up to 2.5 times as strong as those from which VASP warns of tunnelling."], "values": {"electronic_permittivity": 3.68, "static_permittivity": 19.5, "refractive_index": 1.917, "birefringence": 0.012, "lowest_optical_vibration_at_Γ_in_cm⁻¹": 41, "highest_vibration_at_Γ_without_the_longitudinal_shift_in_cm⁻¹": 873, "highest_vibration_at_Γ_with_the_longitudinal_shift_in_cm⁻¹": 936}, "structure": {"cell": {"a": 5.79, "c": 21.344}, "sites": [["Ba", "3a", 0, 0, 0], ["Ba", "6c", 0, 0, 0.2051], ["V", "6c", 0, 0, 0.4072], ["O", "6c", 0, 0, 0.3276], ["O", "18h", 0.161, 0.839, 0.5657]], "relaxed_in": "r²SCAN", "starting_structure": "a measured one from the Crystallography Open Database"}, "notes_on_the_results": {"notes": ["Electronic permittivity ε∞, with the ions held: 3.66 in the plane of a and b and 3.71 along c, with a mean of 3.68. Well below the gap and above the vibrations, the mean gives a refractive index of 1.917, and the birefringence is 0.012, with the higher index for a field along c.", "Born charges in e, as means over directions: Ba1 +2.74, Ba2 +3.03 (principal values +2.81, +2.81 and +3.47), V +3.36, O1 −1.82 (principal values −3.49, −0.98 and −0.98), O2 −1.98 (principal values −3.31, −1.33 and −1.31).", "Static permittivity, with the ions free and the cell held: 24.1 in the plane of a and b and 10.3 along c, with a mean of 19.5. Of the 15.8 that the ions add to the mean, 6.68 comes from the vibration at 41 cm⁻¹ (kinetic energy 66% Ba and 32% O), 5.28 from that at 103 cm⁻¹ (52% Ba, 36% O and 12% V) and 1.79 from that at 162 cm⁻¹ (36% Ba, 34% O and 30% V). The polar vibrations' mean frequency, weighted by what each adds and taken over inverse squares, is 58 cm⁻¹.", "Optical vibrations at Γ, without the longitudinal shift, run from 41 to 873 cm⁻¹, and number 36. The lowest one's kinetic energy is 66% Ba and 32% O, and the highest one's 94% O. With the field that a long polar wave brings, the highest frequency in any direction is 936 cm⁻¹, and that vibration's kinetic energy is 72% O and 27% V."]}, "run_times": {"this_calculation": ["VASP, r²SCAN finite-field permittivity and Born charges with their ground state (13 atoms, 4×4×4 k-mesh): 39 min on 16 vCPUs (AMD EPYC).", "VASP, r²SCAN forces in one displaced cell for Γ phonons, 12 runs (13 atoms, 4×4×4 k-mesh): 93 s to 3.6 min each on 16 vCPUs, summing to 25 min.", "Together these used 17 vCPU-hours."]}}